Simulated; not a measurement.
{"formula": "Na2CaZrO4", "space_group": "P2/m", "property": "orbital make-up of the electronic states", "method": {"name": "r²SCAN, with Löwdin's projections of the states", "program": "our DFT code", "known_error": "In our tests on 61 crystals, our DFT code and VASP agreed within 0.05 eV on a centre and 1 point on a share nine times in ten, but another choice of orbitals often changes a share by 10 to 60% of itself, and typically moves a centre by 0.1 eV, or by 0.3 for an early metal's d and 0.7 for a metal's p."}, "notes": ["Our DFT code projects the states on free atoms' orbitals, made orthogonal by Löwdin's method, and our own script averages over energy, so counts and shares are approximate.", "A shell's centre is the mean energy of the middle 80% of its filled states, over all its element's atoms, and its marks are the means around their 10% and 90% points. Its count includes its share of the bonds, so a formally empty shell has one too.", "What a shell has below the lowest energy that is counted, as in the 2s bands of N, O and F, is left out, so its count can be short.", "Energies are from the valence-band top, and states are counted down to −12 eV. A shell may have gaps between its marks, so its centre is a mean and needn't be a level. Weight in a distant band can pull a mark far out, and the centre too.", "The shares of the highest filled and the lowest empty state are means over any states that are degenerate with them. Those within 0.3 eV can differ, since a flatter band nearby can outweigh that state.", "The rest of the states lies in shells that aren't named, such as most elements' outer s, or in no orbital, as between the atoms. Most metals' empty p shells aren't projected on, so their neighbours' counts and shares take in part of that weight.", "The empty d shell of Ca is projected on for the shares, and not for the counts.", "The d shell of Ca is wide enough to take in part of the neighbours' states, so its weight in the filled states can be too high.", "The remaining notes are on the crystal's structure and ground state.", "The gap in r²SCAN is typically 20 to 30% too narrow, by our tests."], "values": {"filled_shells": {"Zr 4d": {"electrons_per_atom": 1.8, "centre_eV": -2.62, "lower_mark_eV": -3.3, "upper_mark_eV": -1.4}, "O 2p": {"electrons_per_atom": 5.2, "centre_eV": -1.53, "lower_mark_eV": -3.0, "upper_mark_eV": -0.4}}, "shares_within_0.3_eV_of_the_valence_band_top_percent": {"O 2p": 96, "Zr 4d": 1, "Ca 3d": 1, "the rest": 2}, "shares_within_0.3_eV_of_the_conduction_band_bottom_percent": {"Zr 4d": 75, "O 2p": 14, "Ca 3d": 3, "the rest": 8}, "shares_of_the_highest_filled_state_percent": {"O 2p": 98, "the rest": 2}, "shares_of_the_lowest_empty_state_percent": {"Zr 4d": 73, "O 2p": 12, "Ca 3d": 7, "the rest": 8}}, "structure": {"cell": {"a": 5.784, "b": 3.283, "c": 5.773, "beta": 109.55}, "sites": [["Na", "1a", 0, 0, 0], ["Na", "1e", 0.5, 0.5, 0], ["Ca", "1f", 0, 0.5, 0.5], ["Zr", "1g", 0.5, 0, 0.5], ["O", "2m", 0.2693, 0, 0.7095], ["O", "2n", 0.2843, 0.5, 0.2898]], "relaxed_in": "r²SCAN", "starting_structure": "a calculated one from the Alexandria database"}, "ground_state": {"method": "r²SCAN", "program": "our DFT code", "energy_above_hull_meV_per_atom": 33, "magnetic_order": "none"}, "run_times": {"this_property": ["Our DFT code, r²SCAN single point with density of states, 2 runs (8 atoms, 200 k-points, 1,700-point k-mesh for the density of states): 24 to 26 s each on 16 vCPUs (Intel Xeon).", "Of these, the runs added for the analysis of the shells (methods run: r²SCAN) used 6.4 vCPU-minutes.", "Of these, the runs added for the analysis of the band edges (methods run: r²SCAN) used 6.9 vCPU-minutes.", "A calculation may also rest on runs that weren't added for it."]}}